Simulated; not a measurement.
{"formula": "VSiO(PO4)2", "space_group": "P4/ncc", "property": "orbital make-up of the electronic states", "method": {"name": "r²SCAN+U (U = 1 eV on V), with Löwdin's projections of the states", "program": "our DFT code", "known_error": "In our tests on eleven compounds of Cr to Ni, VASP's U, which acts on other orbitals than our DFT code's, gave the d states 1 to 9 points more of the valence edge, in one made the lowest empty state another band's, and moved the d states' centre up by up to 0.4 eV and the anion's p down by up to 0.6 in the five where those were compared, while another choice of orbitals often changes a share by 10 to 60% of itself."}, "notes": ["Our DFT code projects the states on free atoms' orbitals, made orthogonal by Löwdin's method, and our own script averages over energy, so counts and shares are approximate.", "A shell's centre is the mean energy of the middle 80% of its filled states, over all its element's atoms, and its marks are the means around their 10% and 90% points. Its count includes its share of the bonds, so a formally empty shell has one too.", "Energies are from the valence-band top, and states are counted down to −12 eV. A shell may have gaps between its marks, so its centre is a mean and needn't be a level. Weight in a distant band can pull a mark far out, and the centre too.", "The U lowers the filled states of the shell that it acts on and raises the empty ones, so these figures depend on its size.", "The shares of the highest filled and the lowest empty state are means over any states that are degenerate with them. Those within 0.3 eV can differ, since a flatter band nearby can outweigh that state.", "The rest of the states lies in shells that aren't named, such as most elements' outer s, or in no orbital, as between the atoms. Most metals' empty p shells aren't projected on, so their neighbours' counts and shares take in part of that weight.", "The remaining notes are on the crystal's structure and ground state.", "r²SCAN+U can choose the wrong magnetic order, or give one to a crystal that really has none.", "A U can give moments to a compound with one d electron that really has none, as it does the metal SrVO₃, and VO₂, whose ions really pair."], "caution": "Some of these results are doubtful; see the notes after them.", "structure": {"origin_choice": 2, "cell": {"a": 8.739, "c": 8.151}, "sites": [["V", "4c", 0.25, 0.25, 0.1445], ["Si", "4b", 0.75, 0.25, 0], ["P", "8f", 0.0706, 0.9294, 0.25], ["O", "4c", 0.25, 0.25, 0.4489], ["O", "16g", 0.0886, 0.0963, 0.6902], ["O", "16g", 0.1094, 0.6905, 0.6115]], "relaxed_in": "r²SCAN+U (U = 1 eV on V)", "starting_structure": "a measured one from the Crystallography Open Database"}, "values": {"filled_shells": {"V 3d": {"electrons_per_atom": 3.0, "centre_eV": -3.06, "lower_mark_eV": -6.5, "upper_mark_eV": 0.0}, "Si 3p": {"electrons_per_atom": 0.9, "centre_eV": -8.2, "lower_mark_eV": -11.1, "upper_mark_eV": -4.5}, "P 3p": {"electrons_per_atom": 1.1, "centre_eV": -7.26, "lower_mark_eV": -10.1, "upper_mark_eV": -3.6}, "O 2p": {"electrons_per_atom": 4.9, "centre_eV": -4.65, "lower_mark_eV": -8.8, "upper_mark_eV": -2.3}}, "shares_within_0.3_eV_of_the_valence_band_top_percent": {"V 3d": 78, "O 2p": 17, "P 3p": 1, "the rest": 3}, "shares_within_0.3_eV_of_the_conduction_band_bottom_percent": {"V 3d": 69, "O 2p": 27, "P 3p": 1, "the rest": 3}, "shares_of_the_highest_filled_state_percent": {"V 3d": 78, "O 2p": 18, "P 3p": 1, "the rest": 2}, "shares_of_the_lowest_empty_state_percent": {"V 3d": 70, "O 2p": 26, "P 3p": 1, "the rest": 3}}, "ground_state": {"method": "r²SCAN+U", "program": "our DFT code", "energy_above_hull_meV_per_atom": 6, "magnetic_order": "antiferromagnetic", "kind_of_order_is_decided_in_this_method": false}, "notes_on_the_results": {"notes": ["What a shell has below the lowest energy that is counted, as in the 2s bands of N, O and F, is left out, so its count can be short. That limit may run through a band here, so the marks and centres of Si 3p and P 3p may depend on it.", "The remaining notes are on the crystal's structure and ground state.", "The magnetic order is undecided, since the lowest states are too close to rank with confidence.", "The gap depends on the order: in r²SCAN+U and on the same k-points, another state, with a net moment of 1.0 μB per formula unit, has a gap that is 0.11 eV narrower.", "The electrons with a U may settle in several states, and this is the lowest that a search found in this cell."]}, "run_times": {"this_property": ["Our DFT code, r²SCAN+U single point with density of states (52 atoms, 3×3×3 k-mesh, 7×7×7 k-mesh for the density of states, spin-polarised): 3.2 min on 16 vCPUs (AMD EPYC)."]}}